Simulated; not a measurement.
{"formula": "Pd2P2O7", "space_group": "C2/c", "property": "elastic stiffness", "method": {"name": "r²SCAN, from the stresses under strains of about 1% with the atoms relaxed, at 0 K", "program": "dft", "known_error": "In our tests of r²SCAN on semiconductors and insulators without moments, the bulk modulus was typically 6% from the measured one (167 crystals), and the shear modulus 4%, mostly too high (57)."}, "notes": ["The constants are the independent ones, in Voigt's notation, with x along a and y in the plane of a and b.", "The first three moduli are a polycrystal's, as Hill's means of Reuss's and Voigt's bounds, and they give the sound speeds and the Debye temperature. The hydrostatic bulk modulus is a single crystal's, in the limit of zero pressure. The minimum conductivity is Cahill's estimate of what vibrations alone would carry in the same solid fully disordered, at high temperature, and isn't the crystal's.", "An elastically stable crystal can still have unstable vibrations.", "The remaining notes are on the crystal's structure and ground state.", "In our tests on compounds of Rh, Ir, Pd, Pt or Au with oxygen or a halogen, the gap in r²SCAN was typically 30 to 50% narrower than HSE06's, which may itself be too wide."], "caution": "Some of these results are doubtful; see the notes after them.", "structure": {"cell": {"a": 13.193, "b": 5.321, "c": 8.016, "beta": 97.72}, "sites": [["Pd", "4a", 0, 0, 0], ["Pd", "4c", 0.25, 0.25, 0], ["P", "8f", 0.1094, 0.3758, 0.2686], ["O", "4e", 0, 0.5136, 0.25], ["O", "8f", 0.1116, 0.2509, 0.0917], ["O", "8f", 0.1129, 0.1894, 0.4113], ["O", "8f", 0.1902, 0.424, 0.788]], "relaxed_in": "r²SCAN", "starting_structure": "a calculated one from the Materials Project"}, "values": {"bulk_modulus_GPa": 62.0, "shear_modulus_GPa": 30.1, "young_modulus_GPa": 77.6, "poisson_ratio": 0.29, "elastically_stable": true, "elastic_constants_GPa": {"C11": 181, "C12": 46.6, "C13": 48.9, "C22": 61.7, "C23": 63.6, "C33": 91.7, "C44": 67.8, "C55": 47.0, "C66": 46.4, "C15": -14.5, "C25": 21.2, "C35": 16.5, "C46": 23.4}, "density_g_per_cm3": 4.61, "hydrostatic_bulk_modulus_GPa": 51.5, "bulk_modulus_bounds_GPa": [51.5, 72.5], "shear_modulus_bounds_GPa": [16.2, 43.9], "universal_anisotropy_index": 9.0, "bulk_over_shear_modulus": 2.06, "young_moduli_along_x_y_z_GPa": [122, 13.2, 25.3], "linear_compressibilities_along_x_y_z_per_TPa": [-0.24, 22.7, -3.06], "longitudinal_sound_speed_km_per_s": 4.71, "transverse_sound_speed_km_per_s": 2.55, "mean_sound_speed_km_per_s": 2.85, "debye_temperature_K": 364, "minimum_lattice_thermal_conductivity_W_per_m_K": 1.0}, "ground_state": {"method": "r²SCAN", "program": "dft", "energy_above_hull_meV_per_atom": 0, "magnetic_order": "none"}, "notes_on_the_results": {"notes": ["The crystal is so anisotropic that its polycrystal's moduli are only a rough guide.", "The remaining notes are on the crystal's structure and ground state.", "Learned potentials relaxed some other structures of this formula and put them higher, and DFT didn't calculate them, so one may still be lower."]}, "run_times": {"this_property": ["r²SCAN relaxation in a fixed cell for the elastic constants, 9 runs (22 atoms, 72 k-points): from 12 s (4 steps) to 27 s (6 steps) on 16 vCPUs, summing to 3.0 min."]}}